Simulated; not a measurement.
{"formula": "Li2UZr2Se6", "space_group": "C2/m", "property": "Bader charges", "method": {"name": "r²SCAN, with Bader's analysis of the density", "program": "our DFT code", "known_error": "In our tests on over 100 crystals, our DFT code's and VASP's mean charges of an element differed by 0.01 e in the median, and by about 0.3 e at most, in perchlorates, where our DFT code's match a calculation with all the electrons."}, "notes": ["A Bader charge is not an oxidation state: in a salt it's usually smaller, and in an alloy it also counts how the atoms share the space.", "Our own script averages the atoms' charges, and gives any maximum of the density on a bond between two like atoms of a non-metal or metalloid to those atoms.", "Electrons between the atoms, as in an electride, count as an atom's unless the density has a maximum there.", "The values leave out spin–orbit coupling.", "The remaining notes are on the crystal's structure and ground state.", "A partly filled 5f shell has several states in r²SCAN, and a calculation can end in one that is up to 0.1 eV per atom above the lowest, with another gap and another ranking of the magnetic orders. In our tests, r²SCAN's volumes for metals with moments on uranium ran from 4% too small to 7% too large.", "DFT can miss strong correlation in the 5f bands of uranium, so the real states at the Fermi level may be quite different.", "r²SCAN can give a metal moments that are too large, or that the real one lacks, and can choose the wrong order."], "caution": "The crystal's structure or ground state is in some doubt; see the notes after the results.", "structure": {"cell": {"a": 6.729, "b": 11.766, "c": 6.924, "beta": 109.02}, "sites": [["Li", "4g", 0, 0.1654, 0], ["U", "2c", 0, 0, 0.5], ["Zr", "4h", 0, 0.3349, 0.5], ["Se", "4i", 0.2671, 0, 0.2487], ["Se", "8j", 0.2442, 0.3236, 0.2522]], "relaxed_in": "r²SCAN", "starting_structure": "a calculated one from the Alexandria database"}, "values": {"mean_charges_e": {"Li": 0.91, "U": 1.83, "Zr": 1.91, "Se": -1.25}, "mean_basin_volumes_Å3": {"Li": 4.0, "U": 21.1, "Zr": 14.2, "Se": 33.6}}, "ground_state": {"method": "r²SCAN", "program": "our DFT code", "energy_above_hull_meV_per_atom": 36, "magnetic_order": "antiferromagnetic", "kind_of_order_is_decided_in_this_method": false}, "notes_on_the_results": {"notes": ["The remaining notes are on the crystal's structure and ground state.", "The ground state's moments on uranium are the spins alone, without the orbital moments that spin–orbit coupling brings. The real moments on uranium, and their order, may be quite different, and in many such metals they vanish.", "The magnetic order is undecided, since the lowest states are too close to rank with confidence."]}, "run_times": {"this_property": ["Our DFT code, r²SCAN single point with Bader charges (22 atoms, 225 k-points, spin-polarised): 3.0 min on 16 vCPUs (Intel Xeon)."]}}